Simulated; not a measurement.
{"fragment": "TiI4", "formula": "TiI4", "covered_by": "Ti*, 24 in the cell, or 17.6 a nm²", "face": "C54-TiSi₂(111)", "about": "Part of a network of reactions for the thermal atomic layer deposition of TiSi2 on itself. The slab was cut from the crystal at rev-vdW-DF2's lattice (a = 4.805, b = 8.267, c = 8.541 Å), and is 6.9 Å thick, with its lowest 42% of atoms held and Si outermost. In rev-vdW-DF2 it had the lowest surface energy of 26 endings of 9 low-index faces that aren't polar, each in its smallest cell, at chemical potentials midway between those of the film's equilibria with its two neighbouring solids. In rev-vdW-DF2's tests of this slab with Cl, CO and an adatom, a finer k-mesh than the energies' moved an energy of adsorption by up to 0.01 eV (1.1%), a wider cell (where the site was the same) by 0.006 eV (0.5%), and more held layers by 0.04 eV (3.5%), where the percentages are of those energies' mean size. The film is taken to be this form of the crystal, though it may grow in another, or be amorphous.", "method": "Plane-wave PAW DFT in our DFT code. rev-vdW-DF2 made the structures and vibrations, from starts that learned potentials proposed, and r²SCAN+rVV10, optB88-vdW and RPBE are single points on those structures. optB88-vdW is close kin to rev-vdW-DF2, so their agreement shows little. RPBE has no dispersion, so it binds large fragments too weakly, to the slab and to each other. A star marks what is adsorbed. Energies are electronic, with no zero-point energy unless they say so. PET-MAD ran with D3 dispersion. The slab is Ti24Si48, with its lowest 30 atoms held, in a cell of 1.36 nm² by 25 Å, with a dipole correction. Its k-mesh is 2×2 shifted for structures and 3×3 for energies, which are extrapolated from a Gaussian smearing of 0.2 eV. Each energy had a search for lower electronic states. rev-vdW-DF2's also tested for a magnet, and the other methods have spin only where it found one. In a bond or a structure the slab's atoms are marked (s) and the layer's (l), and z is from the slab's highest atom under the layer alone. Atoms count as bonded within 1.22 times the sum of their covalent radii plus 0.1 Å, and hollows of different stacking aren't told apart. Wavenumbers are with the slab held still, so by the reduced mass the stretch of a bond to one of its atoms is too low, by up to about half where that atom is much the lighter. The layer is held still too, so the stretch of a heavy atom's bond to one of its light atoms can be several times too low. The layer serves as the surface. Its atoms stay near their places in the lowest arrangement found in which all touch the slab, and none of the slab's moves by over about 1.8 Å. Each energy is taken against that layer alone. Whatever the equation names is added to the whole layer. Whether such a layer would form, or last at a process's temperature, isn't tested here.", "the_layer_alone_in_rev-vdW-DF2": {"copies_by_their_bonds": {"Ti to 2 Si": 6, "Ti to 1 Si": 6, "Ti to 4 Si and 2 Ti": 6, "Ti to 3 Si and 1 Ti": 6}, "contacts_of_bonding_length_between_copies": {"Ti–Ti": 78}, "it_rebuilds_the_face": "It moves atoms of the slab by up to about 0.9 Å."}, "known_errors": ["Against 9 binding energies of H, O and small molecules on Ru, Rh and Ir, derived from measurements, the mean absolute error was 0.33 eV (29% of the mean size) in rev-vdW-DF2, 0.49 (43%) in r²SCAN+rVV10, 0.33 (29%) in optB88-vdW and 0.29 (25%) in RPBE. In rev-vdW-DF2, all of them were too strong. RPBE's error is mostly that of NH₃ and two alkanes, which it binds too weakly or not at all. In rev-vdW-DF2, 7 differences between them of over 0.2 eV (0.61 on average) were 25% off, and 100% had the right sign. So rev-vdW-DF2 missed our pass mark (0.2 eV and 25%, with differences under 50% off and 85% right in sign). Trends between faces are barely tested. No measured case had a halogen, a precursor or a large ligand, or was on Mo or a compound.", "In all 26 whole reactions that were checked against tabulated enthalpies (of metal halides, carbonyls and RuO₄), all four methods put the way from the gaseous precursor to the film too far uphill, by a mean 1.6 to 1.9 eV a molecule (47% to 57% of the mean size). Their spread doesn't show this error, and how it's shared among the steps is unknown.", "That check is of clean faces. Among spectators only two values were checked, water's binding among O on Ru and CO's barrier to burning among O on Rh (with 0.44 of a layer, against the measured 0.5), and the mean absolute error was 0.18 eV (20% of the mean size) in rev-vdW-DF2, 0.33 (37%) in r²SCAN+rVV10, 0.18 (21%) in optB88-vdW and 0.27 (30%) in RPBE. These are too few for a pass.", "A lower arrangement may exist. A fragment that is no step's reactant has seldom had such a start.", "Of 161 random states and tops on covered faces, a search twice as long from another seed found one lower by over 0.1 eV for 29 (18%), by 1.12 eV at most, and only a higher one for 25. It found one for 1 of the 2 that had none.", "In 14 random cases with no spin in the narrower cells, VASP's r²SCAN+rVV10 gave the saddles' heights over their two ends within 0.008 eV of this program's on average (1.0% of their mean size), and 0.04 eV at worst."], "search": "The learned potential PET-MAD relaxed 112 starts, and then 96 changes to the lowest. The starts brought the free molecule down onto the layer, and as that could bond its centre to the surface, 72 more were docked. Another learned potential relaxed the lowest again, with more starts. DFT relaxed 4 of the proposed structures.", "reaction": "TiI4(g) → TiI4*", "its_energy_eV": {"covered": {"rev-vdW-DF2": -6.44, "r²SCAN+rVV10": -6.71, "optB88-vdW": -6.39, "RPBE": -4.48, "range": "2.23 eV, 37% of their mean size (0.32 eV without RPBE)", "signs": "agree"}}, "in_rev-vdW-DF2": {"bonded": "Ti to 6 Ti; I to 2 Ti; I to 1 Ti; I to 3 Ti; I to 4 Ti", "bonds_to_the_slab_Å": {"Ti1–Ti(l)": [2.69, 2.85, 2.95, 3.0, 3.34, 3.38], "I2–Ti(l)": [2.8, 2.85], "I3–Ti(l)": [2.73], "I4–Ti(l)": [2.85, 2.97, 3.14], "I5–Ti(l)": [2.9, 2.96, 3.0, 3.03]}, "own_bonds_Å": {"Ti1–I2": 2.92, "Ti1–I3": 2.96, "Ti1–I4": 3.0, "Ti1–I5": 3.02}, "bader_charge_e": -1.98, "bader_charges_e": {"Ti1": 0.69, "I2": -0.65, "I3": -0.63, "I4": -0.68, "I5": -0.7}, "work_function_eV": {"the_layer_alone": 3.52, "with_it": 3.87}, "moment_of_the_cell_μB": {"the_layer_alone": 4.54, "with_it": 1.17}, "wavenumbers_cm-1": "34 44 52 58 71 75 77 80 92 102 106 108 144 166 184", "structure_Å": "Ti1 0.00 0.00 3.40; I2 -1.12 -2.48 4.45; I3 -2.02 1.20 5.19; I4 1.65 2.33 4.32; I5 2.58 -1.41 4.06; Ti(l) 0.97 1.77 1.61; Ti(l) -2.03 -2.16 1.76; Ti(l) 0.76 -3.12 2.48; Ti(l) -2.58 0.85 2.54; Ti(l) -0.96 0.09 0.56; Ti(l) 1.79 -0.82 1.20; Ti(l) 3.55 0.95 2.49; Ti(l) 0.54 4.57 2.42; Ti(l) 3.95 -2.26 1.65"}, "notes": ["So that value says nothing of the layer's effect, and isn't given."], "doubts": ["Some of these results are doubtful; see the notes after them."], "notes_on_the_results": {"doubts": ["In rev-vdW-DF2 1 of 4 starts of TiI4* didn't stay as they were. The lowest of those became TiI3* + I*, 0.41 eV below the given state, which may be short-lived.", "On PET-MAD 103 of 112 starts of TiI4* broke up, so it may split as it lands. Its state is only the lowest that stayed whole."]}, "run_times": ["a search for a fragment's layers with the learned potential PET-MAD (104 atoms): 3,936 s on 16 vCPUs (AMD EPYC).", "anneals by molecular dynamics, and relaxations with a learned potential, and not DFT (96 atoms): 111 s on one shared H100.", "relaxations with a learned potential, and not DFT, 2 runs (96 to 101 atoms): 1 to 39 s each on one shared H100.", "rev-vdW-DF2 relaxation of a slab in our DFT code, 9 runs (96 to 101 atoms): 233 to 968 s each on 16 vCPUs (AMD EPYC, Intel Xeon).", "rev-vdW-DF2 single point on a slab in our DFT code, with a search for lower electronic states, 3 runs (96 atoms): 204 to 1,617 s each on 16 vCPUs (AMD EPYC, Intel Xeon).", "a search for a fragment's poses with the learned potential PET-MAD (101 atoms): 1,463 s on 16 vCPUs (Intel Xeon).", "r²SCAN+rVV10 single point on a slab in our DFT code, with a search for lower electronic states (96 atoms): 794 s on 16 vCPUs (Intel Xeon).", "optB88-vdW single point on a slab in our DFT code, with a search for lower electronic states (96 atoms): 272 s on 16 vCPUs (AMD EPYC).", "RPBE single point on a slab in our DFT code, with a search for lower electronic states (96 atoms): 392 s on 16 vCPUs (Intel Xeon).", "rev-vdW-DF2 single point on a slab in our DFT code, with a search for lower electronic states (101 atoms): 626 s on 32 vCPUs (Intel Xeon).", "rev-vdW-DF2 force constants of an adsorbate by finite differences in our DFT code (101 atoms): 1,382 s on 16 vCPUs (AMD EPYC).", "r²SCAN+rVV10 single point on a slab in our DFT code, with a search for lower electronic states (101 atoms): 1,641 s on 32 vCPUs (Intel Xeon).", "optB88-vdW single point on a slab in our DFT code, with a search for lower electronic states (101 atoms): 260 s on 32 vCPUs (AMD EPYC).", "RPBE single point on a slab in our DFT code, with a search for lower electronic states (101 atoms): 376 s on 32 vCPUs (AMD EPYC)."]}